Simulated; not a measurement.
{"formula": "MgCd2O3", "space_group": "Cmc2_1", "property": "vacancy", "of": {"defect": "Mg vacancy", "charge": 0}, "method": {"name": "r²SCAN supercell, relaxed in a fixed cell", "program": "dft", "known_error": "In 25 pure metals the vacancy's energy was 0.3 eV from the measured one on average and up to 1.1 eV off, and five vacancies other than O's in compounds with a gap were 0.2 to 1.1 eV too low; no alloy or metallic compound was checked, and of magnetic compounds only two oxides, whose O vacancies were 0.3 and 0.9 eV too high."}, "notes": ["It is in a supercell of 72 atoms that repeats every 10.6 Å.", "In the compound the chemical potential of Mg is at most its element's, and wherever it is lower, the vacancy costs less by as much.", "Only the neutral defect was calculated, though in a crystal with a gap a charged one may cost less.", "The remaining notes are on the crystal's structure and ground state.", "The gap of an oxide of Zn, Cd, In or tetravalent Sn in r²SCAN is often half the real one."], "caution": "Some of these results are doubtful; see the notes after them.", "structure": {"cell": {"a": 10.557, "b": 6.084, "c": 5.445}, "sites": [["Mg", "4a", 0, 0.1609, 0], ["Cd", "8b", 0.1628, 0.3277, 0.4904], ["O", "4a", 0, 0.1365, 0.3602], ["O", "8b", 0.1534, 0.3209, 0.9004]], "relaxed_in": "r²SCAN", "starting_structure": "a calculated one from the Alexandria database"}, "values": {"formation_energy_with_its_atom_put_in_its_element_eV": 9.39, "the_same_with_no_atom_moved_eV": 9.79, "element_as": "hcp Mg (space group P6_3/mmc)", "change_of_net_moment_muB": 2.0}, "ground_state": {"method": "r²SCAN", "program": "dft", "energy_above_hull_meV_per_atom": 85, "magnetic_order": "none"}, "notes_on_the_results": {"notes": ["Relaxing moves the nearest atoms: 4 O by 0.21 Å outwards on average.", "The crystal's gap in r²SCAN is 1.30 eV, and the vacancy leaves 1.0 electrons in it, about 0.4 eV above the valence band, and 2.0 empty states in it, about 0.5 eV above the valence band.", "Many real oxides, nitrides and halides trap a hole on one or two anions beside a cation's vacancy, and a functional without exact exchange tends to spread it. So such a vacancy's empty levels may lie much deeper in the gap, and nothing here shows that it is a shallow acceptor.", "A learned potential (PET-OMat) gave DFT its first guess, and found no other low minimum by pushing the atoms around this vacancy. Four further starting structures for DFT had a new bond between two of the vacancy's anions. Those gave no clearly lower form. Also relaxed: the same site from a starting structure with bonded anions, 0.25 eV higher (its largest move is O's 1.26 Å, its shortest new contact is O–O at 1.50 Å and its highest filled level lies about 0.7 eV above the valence band); the same site from a starting structure with bonded anions, 0.31 eV higher (its largest move is O's 1.40 Å, its shortest new contact is O–O at 1.50 Å and its highest filled level lies about 0.4 eV above the valence band); the same site from a starting structure with bonded anions, 0.34 eV higher (its largest move is O's 1.17 Å, its shortest new contact is O–O at 1.52 Å and its highest filled level lies about 0.5 eV above the valence band); the same site from a starting structure with bonded anions, 0.43 eV higher."]}, "run_times": {"this_property": ["The learned potential PET-OMat, relaxations of a supercell with a vacancy (71 atoms, 1 defect position): 45 s on 16 vCPUs (AMD EPYC).", "r²SCAN relaxation in a fixed cell, 7 runs (9 k-points): from 38 s (71 atoms, 4 steps) to 2.0 min (71 atoms, spin-polarised, 9 steps) on 16 vCPUs (AMD EPYC), summing to 7.2 min.", "r²SCAN single point, 14 runs (71 atoms, spin-polarised): from 36 s (9 k-points) to 73 s (16 k-points) on 16 vCPUs (AMD EPYC), summing to 12 min.", "r²SCAN single point, 2 runs (12 atoms): 9 s (54 k-points) and 12 s (96 k-points) on 4 vCPUs (AMD EPYC).", "Together these used 5.4 vCPU-hours.", "Its runs, timed or not, include those on the perfect crystal, but not any shared ones behind its element's energy."]}}